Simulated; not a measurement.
{"formula": "NaI2", "space_group": "C2/c", "property": "plasma frequency and Fermi velocity", "method": {"name": "r²SCAN+rVV10", "program": "The DFT code and BoltzTraP2 26.3.1", "known_error": "In our tests on 28 metals, its plasma frequencies missed the measured ones by 13% in the median and were mostly too high, most of all in the magnets Fe and FeSn, at 1.7 and 2.6 times the measured."}, "notes": ["BoltzTraP2 interpolated the bands from 12178 irreducible k-points. The sums over the Fermi surface are at 300 K, without spin–orbit coupling. The plasma frequency is Drude's, unscreened. All electrons are taken to have one mean free path λ, which isn't calculated. Correlations that make electrons heavier are left out."], "caution": "The crystal's structure or ground state is in some doubt; see the notes after the results.", "structure": {"cell": {"a": 12.149, "b": 4.506, "c": 8.641, "beta": 111.35}, "sites": [["Na", "4e", 0, 0.1141, 0.25], ["I", "8f", 0.1294, 0.3759, 0.0101]], "relaxed_in": "r²SCAN+rVV10", "starting_structure": "a calculated one from the Alexandria database"}, "values": {"plasma_frequency_eV": 4.42, "rms_fermi_velocity_1e5_m_per_s": 13.2, "resistivity_times_mean_free_path_1e-16_ohm_m2": 33.3, "lowest_plasma_frequency_eV": 0.35, "highest_plasma_frequency_eV": 7.17, "resistivity_times_mean_free_path_along_best_axis_1e-16_ohm_m2": 12.7, "resistivity_times_mean_free_path_along_worst_axis_1e-16_ohm_m2": null}, "ground_state": {"method": "r²SCAN+rVV10", "program": "dft", "energy_above_hull_meV_per_atom": 78, "magnetic_order": "none"}, "notes_on_the_results": {"notes": ["The plasma frequency is 7.17 eV along a, 2.65 along b and 0.35 normal to the ab plane, with a root mean square of 4.42. On their own k-mesh, these sums have 0.16 states per eV and atom at the Fermi level.", "The resistivity times λ is 12.7 × 10⁻¹⁶ Ω m² along a, 89.7 along b and 3500 normal to the ab plane, with a harmonic mean of 33.3. A product of over 999 isn't given as a value, since it is only rough, and the k-mesh's noise can make it far too low.", "The remaining notes are on the crystal's structure and ground state.", "In our runs, under 1% of the halogen-rich crystals that began from a measured structure were metals without moments. So the real crystal may distort, split its valences or take moments, and have a gap, though HSE06 seldom opened one in such a metal's own structure."]}, "run_times": {"this_property": ["r²SCAN+rVV10 single point with band energies, 17 runs (6 atoms, 240 k-points): from 12 s (bands at 109 k-points) to 76 s (bands at 1,924 k-points) on 16 vCPUs (Intel Xeon), summing to 9.5 min.", "BoltzTraP2, band interpolation and Boltzmann transport, 4 runs (6 atoms, 2 bands): from 3 s (109 irreducible k-points) to 20 s (2,018 irreducible k-points) on 4 vCPUs (AMD EPYC), summing to 36 s.", "BoltzTraP2, band interpolation and Boltzmann transport, 2 runs (6 atoms, 2 bands): 79 s (5,772 irreducible k-points) and 10 min (12,178 irreducible k-points) on 32 vCPUs.", "Together these used 8.6 vCPU-hours."]}}